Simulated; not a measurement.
{"material": "Rh on 6H-SiC(000-1)", "family": "contacts to silicon carbide", "design": {"semiconductor": "6H-SiC", "face": "(000-1)", "contact": "Rh"}, "name": "Rh on 6H-SiC(000-1)", "semiconductor": "6H-SiC", "semiconductor_face": "(000-1)", "contact": "Rh", "contact_structure": "fcc", "contact_space_group": "Fm-3m", "spin": "none, so any magnetic order is left out", "terminating_element": null, "segregated_element": null, "method": "Periodic cells of alternating semiconductor and contact, each with two interfaces and its own orientation of the contact, which takes the strain. The learned potential PET-MAD chose each cell's endings and arrangement. Our DFT code then relaxed all but the semiconductor's middle in r²SCAN (PAW, 480 eV). A barrier joins r²SCAN's Fermi level to the bulk's HSE06 band edges through the electrostatic potential in that middle, with spin–orbit coupling in the valence edge. It is the named face's, and the interface energy is the mean of that face's and the opposite one's. The interface energy is against the bulk semiconductor and the strained contact, whose strain energy is the learned potential's, at the chemical potentials given, which are in the middle of any range that is left free, and against the pure element for any added atoms. That with no reservoir has each cell at the potentials that favour it least, of those that the two crystals allow. A relaxation has settled once its forces are under 0.12 eV/Å and the next step promises under 0.03 eV, or once they are under 0.35 eV/Å and two steps have gained under 0.03 eV.", "check_against_measurements": {"summary": "This method failed its comparison with measurements on such contacts. Against 8 published barriers of cleanly laid or reacted contacts on bare 6H-SiC, it was 0.39 eV off (root mean square), and 0.18 eV too high on average. Seven more, on oxygen-covered 3C-SiC, were 0.71 eV too low. Over all 15, the difference between two contacts was 0.51 eV off, which is worse than the 0.41 eV of predicting none, and had the right sign in only 12 of 23 pairs that differ by 0.2 eV or more. Most compounds, and interface energies, are unchecked. The calculated gaps are 0.11 to 0.14 eV under the measured ones in Hara's thesis (Kyoto University). So these values are this method's, and aren't known to be a real contact's.", "properties": {}}, "notes": ["on this polar face the barrier is rough, as the potential's slope in the semiconductor's middle is followed in a straight line to the face", "every interface is clean and at 0 K; the search lets the outer 3 to 4 Å of each crystal mix, which for a reactive metal can take up most or all of the contact, as that may be only 11 Å thick", "the search is short and can miss the lowest arrangement, and the barriers have no image lowering or band bending", "the k-mesh is shifted to leave out the zone's centre, so states at a band's very edge aren't sampled; a negative barrier means that the Fermi level lies in the band, and its size is rough", "VASP supplied the band edges' small steps from the k-mesh to the true extrema, and the spin–orbit shift", "the search could add or remove outer atoms, so the element that meets the contact needn't be the one that usually ends this face"], "caution": "Some of these results are doubtful; see the notes after them.", "electron_barrier_eV": 1.13, "hole_barrier_eV": 1.77, "hse06_band_gap_eV": 2.91, "interface_energy_J_per_m2": -0.27, "interface_energy_with_no_reservoir_J_per_m2": 0.31, "values_are": "means over the cells", "cells_without_a_result": 0, "barrier_standard_error_eV": 0.27, "barrier_standard_error_is": "from the 0.27 eV by which such a contact's cells usually scatter", "chemical_potentials_against_the_elements_eV": {"Si": -0.36, "C": -0.36, "Rh": 0.0}, "cells": [{"contact_face": "(111)", "contact_strains_percent": [-0.8, -0.8], "area_angstrom2": 24.6, "formula": "C27Rh22Si32", "electron_barrier_eV": 1.13, "hole_barrier_eV": 1.77, "interface_energy_J_per_m2": -0.27, "rough_electron_barrier_at_the_opposite_face_eV": 1.64, "k_mesh": [6, 6, 1], "largest_force_eV_per_angstrom": 0.061, "relaxation_settled": true, "thickest_mixed_layer_angstrom": 0.9, "contact_atoms": 22, "contact_atoms_over_3.6_angstrom_from_the_semiconductors": 9, "structure_from_the_learned_potential": {"lattice_angstrom": [[4.615, 2.664, 0.0], [-4.615, 2.664, 0.0], [-3.085, -0.009, 37.93]], "species": ["Rh", "Rh", "Rh", "Rh", "Si", "Rh", "Rh", "Rh", "Si", "Si", "Si", "C", "C", "C", "Si", "Si", "Si", "C", "C", "C", "Si", "Si", "Si", "C", "C", "C", "Si", "Si", "Si", "C", "C", "C", "Si", "Si", "Si", "C", "C", "C", "Si", "Si", "Si", "C", "C", "C", "Si", "Si", "Si", "C", "C", "C", "Si", "Si", "Si", "C", "C", "C", "Si", "Si", "Si", "C", "C", "C", "Si", "Si", "Si", "Rh", "Rh", "Rh", "Si", "Rh", "Rh", "Rh", "Rh", "Rh", "Rh", "Rh", "Rh", "Rh", "Rh", "Rh", "Rh"], "cartesian_positions_angstrom": [[-1.537, 2.679, -15.0], [0.744, 3.978, -15.01], [3.066, 2.717, -15.011], [0.811, 1.338, -15.009], [0.005, 0.012, -13.039], [-2.576, 1.514, -12.7], [-2.02, 4.159, -12.702], [-0.01, 2.352, -12.699], [1.558, 4.434, -10.422], [3.06, 1.77, -10.423], [0.002, 1.798, -10.422], [0.001, 3.573, -9.761], [1.524, 0.883, -9.759], [3.092, 3.547, -9.76], [0.001, 3.56, -7.877], [3.08, 3.552, -7.876], [-3.08, 3.552, -7.876], [-1.537, 2.666, -7.25], [1.538, 2.666, -7.249], [-0.0, 5.332, -7.239], [-1.537, 2.666, -5.356], [0.0, 0.002, -5.352], [1.539, 2.665, -5.356], [1.539, 0.889, -4.718], [3.076, 3.554, -4.718], [0.001, 3.553, -4.718], [1.538, 0.888, -2.831], [3.077, 3.553, -2.831], [0.0, 3.553, -2.831], [0.0, 1.776, -2.204], [1.538, 4.441, -2.204], [-1.538, 4.441, -2.204], [0.0, 1.776, -0.317], [1.538, 4.441, -0.317], [-1.538, 4.441, -0.317], [-1.538, 2.664, 0.307], [0.0, 0.0, 0.307], [1.538, 2.664, 0.307], [-1.538, 2.664, 2.2], [0.0, 0.0, 2.2], [1.538, 2.664, 2.2], [0.0, 1.776, 2.831], [1.538, 4.441, 2.831], [-1.538, 4.441, 2.831], [0.001, 1.774, 4.717], [1.539, 4.438, 4.717], [-1.539, 4.439, 4.717], [1.538, 0.883, 5.35], [3.079, 3.551, 5.348], [-0.002, 3.552, 5.347], [-3.077, 3.544, 7.234], [-0.004, 3.551, 7.232], [-1.535, 0.886, 7.232], [1.538, 2.66, 7.838], [-1.538, 2.66, 7.877], [-4.616, 2.66, 7.878], [1.539, 2.66, 9.709], [-1.538, 2.66, 9.778], [-4.614, 2.66, 9.78], [0.013, 3.54, 10.383], [3.063, 3.54, 10.384], [1.539, 0.899, 10.385], [0.281, 3.378, 12.252], [1.544, 1.213, 12.253], [2.791, 3.391, 12.254], [-3.088, 2.189, 13.793], [-1.171, 4.236, 13.794], [-0.356, 1.552, 13.797], [1.54, 2.661, 14.622], [-0.004, 0.003, 16.172], [-2.278, 1.368, 16.343], [-0.05, 2.68, 16.343], [-2.298, 3.952, 16.347], [0.762, 4.009, 18.501], [3.08, 2.667, 18.502], [-1.544, 2.668, 18.616], [0.759, 1.331, 18.502], [-0.765, 4.01, 20.72], [1.533, 2.669, 20.708], [-3.094, 2.674, 20.721], [-0.773, 1.325, 20.721]]}, "structure_relaxed_in_r2scan": {"lattice_angstrom": [[4.615, 2.664, 0.0], [-4.615, 2.664, 0.0], [-3.092, -0.004, 37.926]], "species": ["Rh", "Rh", "Rh", "Rh", "Si", "Rh", "Rh", "Rh", "Si", "Si", "Si", "C", "C", "C", "Si", "Si", "Si", "C", "C", "C", "Si", "Si", "Si", "C", "C", "C", "Si", "Si", "Si", "C", "C", "C", "Si", "Si", "Si", "C", "C", "C", "Si", "Si", "Si", "C", "C", "C", "Si", "Si", "Si", "C", "C", "C", "Si", "Si", "Si", "C", "C", "C", "Si", "Si", "Si", "C", "C", "C", "Si", "Si", "Si", "Rh", "Rh", "Rh", "Si", "Rh", "Rh", "Rh", "Rh", "Rh", "Rh", "Rh", "Rh", "Rh", "Rh", "Rh", "Rh"], "cartesian_positions_angstrom": [[-1.531, 2.667, -14.99], [0.754, 3.986, -14.998], [3.064, 2.7, -14.985], [0.807, 1.344, -14.99], [-0.003, 0.01, -13.02], [-2.57, 1.51, -12.702], [-2.037, 4.145, -12.698], [-0.016, 2.367, -12.693], [1.554, 4.436, -10.412], [3.063, 1.772, -10.411], [-0.001, 1.796, -10.409], [0.002, 3.573, -9.763], [1.523, 0.884, -9.763], [3.092, 3.547, -9.762], [0.001, 3.56, -7.872], [3.082, 3.552, -7.871], [-3.08, 3.552, -7.871], [-1.538, 2.667, -7.249], [1.539, 2.666, -7.248], [0.001, 5.331, -7.236], [-1.538, 2.665, -5.354], [-0.0, 0.001, -5.348], [1.538, 2.666, -5.353], [1.539, 0.889, -4.717], [3.076, 3.554, -4.717], [-0.0, 3.553, -4.717], [1.538, 0.888, -2.831], [3.077, 3.553, -2.831], [0.0, 3.553, -2.831], [0.0, 1.776, -2.204], [1.538, 4.441, -2.204], [-1.538, 4.441, -2.204], [0.0, 1.776, -0.317], [1.538, 4.441, -0.317], [-1.538, 4.441, -0.317], [-1.538, 2.664, 0.307], [0.0, 0.0, 0.307], [1.538, 2.664, 0.307], [-1.538, 2.664, 2.2], [0.0, 0.0, 2.2], [1.538, 2.664, 2.2], [0.0, 1.776, 2.831], [1.538, 4.441, 2.831], [-1.538, 4.441, 2.831], [0.001, 1.776, 4.716], [1.538, 4.439, 4.716], [-1.539, 4.44, 4.716], [1.538, 0.884, 5.346], [3.079, 3.553, 5.346], [-0.003, 3.553, 5.346], [-3.077, 3.546, 7.231], [-0.005, 3.554, 7.231], [-1.534, 0.889, 7.231], [1.538, 2.663, 7.83], [-1.538, 2.663, 7.874], [-4.615, 2.663, 7.874], [1.538, 2.663, 9.699], [-1.538, 2.663, 9.778], [-4.615, 2.663, 9.778], [0.015, 3.543, 10.378], [3.062, 3.542, 10.379], [1.538, 0.904, 10.378], [0.3, 3.374, 12.239], [1.539, 1.234, 12.239], [2.775, 3.379, 12.24], [-3.078, 2.197, 13.774], [-1.172, 4.222, 13.778], [-0.368, 1.561, 13.778], [1.538, 2.664, 14.645], [-0.0, 0.004, 16.209], [-2.29, 1.369, 16.355], [-0.044, 2.67, 16.356], [-2.289, 3.968, 16.356], [0.769, 4.011, 18.524], [3.081, 2.663, 18.521], [-1.541, 2.671, 18.621], [0.754, 1.331, 18.521], [-0.765, 4.011, 20.736], [1.532, 2.668, 20.718], [-3.092, 2.667, 20.738], [-0.766, 1.324, 20.74]]}}], "notes_on_the_results": {"notes": ["a negative interface energy may mean that the two crystals gain by reacting, or may come from where a free chemical potential was put in its range. The barrier is that of the arrangements found, and another search could give a different one", "the search could add or remove atoms at the chemical potentials given, as if from a reservoir, and the interface energy includes what that gained; had the two crystals been their only source, with pure elements left over, the same cells would give 0.31 J/m², or less if those elements reacted in turn"]}, "run_times": ["structure search with the learned potential PET-MAD, 5 runs (81 to 196 atoms): 606 to 1,225 s each on 16 vCPUs (AMD EPYC).", "r²SCAN relaxation in our DFT code (81 atoms): 81 s on 16 vCPUs (AMD EPYC).", "r²SCAN single point in our DFT code (81 atoms): 216 s on 16 vCPUs (AMD EPYC)."]}